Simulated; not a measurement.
{"formula": "La3Mn2Sn7", "space_group": "Cmmm", "property": "magnetic ground state among collinear orders", "method": {"name": "r²SCAN", "program": "dft", "known_error": "On metals of V to Ni other than oxides and halides in our tests, it told rightly whether a magnet has a net moment or is an antiferromagnet in 82 of 96, made strong magnets' net moments 14% too large on average, and gave moments to 13 of 22 that have no magnetic order. Its competing phases and elements may have used any of our builds. Put on one zero, their energies agreed within 0.13 meV per atom in nine of ten, but about one magnetic run in fifty ended in another state."}, "notes": ["The moments are spins alone, and a site's is that within a sphere whose radius is about 0.4 of its atom's shortest bond.", "A label such as La1 counts that element's sites, in the structure's order.", "The values with spin–orbit coupling rest on a further run, with no atom moved and the spins started along c. All the others leave it out.", "r²SCAN puts grey tin, the reference for Sn, about 0.1 eV per atom too far below white tin, the metal (against the real difference in Mehl et al., arXiv:2010.07168). So a metal's formation energy can be about 0.1 eV too high for each Sn atom, as our fit to measured intermetallics also finds, with a wide scatter. That changes its energy above the hull only where elemental Sn is a competing phase.", "Plain r²SCAN's moments in the antiferromagnetic metals that we tested were about right where the measured ones are large, but 1 to 2 μB too high where those are about 2 μB or less. Plain r²SCAN also gives moments, small or large, to many metals that have no magnetic order."], "caution": "Some of these results are doubtful; see the notes after them.", "structure": {"cell": {"a": 4.735, "b": 28.35, "c": 4.745}, "sites": [["La", "2a", 0, 0, 0], ["La", "4j", 0, 0.3171, 0.5], ["Mn", "4i", 0, 0.128, 0], ["Sn", "2c", 0.5, 0, 0.5], ["Sn", "4i", 0, 0.2208, 0], ["Sn", "4i", 0, 0.4132, 0], ["Sn", "4j", 0, 0.0866, 0.5]], "relaxed_in": "r²SCAN", "starting_structure": "a guess, made by putting other elements into another crystal's structure, and relaxing or resizing it with learned potentials"}, "values": {"magnetic_order": "antiferromagnetic", "kind_of_order_is_decided_in_this_method": true, "net_moment_μB_per_formula_unit": 0.0, "site_moments_μB": {"La1": [0.08, -0.08], "Mn": [3.54, -3.54]}, "with_spin_orbit": {"sizes_of_spin_moments_μB": {"Mn": 3.54}}, "without_it_on_the_same_k_points": {"sizes_of_spin_moments_μB": {"Mn": 3.53}}, "list_of_orders": [{"order": "the ground state's order (spins opposed in all of the Mn–Mn pairs at 4.70 Å, all at 4.74 Å, half at 7.32 Å and none at 7.37 Å)", "energy_meV_per_magnetic_atom": -92}, {"order": "spins opposed in none of the Mn–Mn pairs at 4.70 Å, all at 4.74 Å, all at 7.32 Å and none at 7.37 Å", "energy_meV_per_magnetic_atom": -69}, {"order": "spins opposed in all of the Mn–Mn pairs at 4.70 Å, none at 4.74 Å, half at 7.32 Å and none at 7.37 Å", "energy_meV_per_magnetic_atom": -57}, {"order": "spins opposed in none of the Mn–Mn pairs at 4.70 Å, all at 4.74 Å, none at 7.32 Å and none at 7.37 Å", "energy_meV_per_magnetic_atom": -55}, {"order": "parallel spins", "energy_meV_per_magnetic_atom": 0}]}, "ground_state": {"method": "r²SCAN", "program": "dft", "energy_above_hull_meV_per_atom": 46}, "notes_on_the_results": {"notes": ["By their coarse meshes of k-points, the list's energies can be several meV off.", "Spins are opposed in all of the Mn–Mn pairs at 4.74 Å and in none at 6.70 Å.", "This is the lowest state found from 12 collinear starts. The list's distances and energies, per Mn, are from rougher runs with fewer k-points, on the structure relaxed from parallel spins. With the two compared states relaxed and with the full k-points, this state lies 101 meV per Mn below parallel spins. The list leaves out further states, from −30 up.", "In its magnetic order, a distortion strains the crystal by up to 0.3% and shifts atoms by up to 0.02 Å, which is averaged out in the structure that is given."]}}